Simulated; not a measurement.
{"material": "amorphous Ge₃₄Si₂₃Se₄₃", "family": "selector and phase-change alloys", "design": {"base": "Se", "second": "Ge", "second_percent": 34, "third": "Si", "third_percent": 23, "fourth": null, "fourth_percent": 0}, "nominal_atomic_percent": {"Ge": 34.0, "Se": 43.0, "Si": 23.0}, "method": "A learned potential (a NEP) cooled 6 melts of about 100 atoms (starting temperature 1200 K) at 0.7 K/ps, under 0.3 GPa, and another, PET-MAD, annealed them. r²SCAN+rVV10 then relaxed each glass's atoms and volume at 0 K. The melts were cooled under a load, which was chosen to bring six trial glasses near their measured densities. So fast a quench leaves more disorder than a real glass has, and the composition may really crystallise or unmix. The cells were relaxed in r²SCAN+rVV10 at one k-point, without spin, first by VASP and then more tightly by our DFT code, which moved a cell's atoms by up to 0.06 Å. The density, the neighbours, the spectrum and HSE06's levels are our DFT code's, of the cells as it left them. The moduli, the formation energy and any dielectric constant are VASP's, of the cells as VASP had left them. A cell counts as relaxed if no force is over 0.15 eV/Å. A learned potential proposes how the ions follow a strain or a field, and directions in which it slides are pinned. That can leave one cell's modulus a fifth too high. The moduli are Voigt's averages, an upper bound. Neighbours are counted within 0.4 Å of the sum of their covalent radii but not across four-membered rings, and their means are over the atoms. The mean bond length averages each kind of bond's median. The formation energy is from the elements' crystals and molecules, whose runs had their own cutoff and k-meshes, with no correction. The electrons' responses are plain r²SCAN's. The spectrum is our DFT code's, of independent electrons on a 2×2×2 mesh, with the empty bands raised by HSE06's shift. Tauc's line is fitted where α is 100,000 to 400,000 per cm. The index is at 1550 nm, from that spectrum alone. The index leaves out the defects' absorption, below the Tauc gap or under 0.25 eV in r²SCAN. From that cut up to the foot of the range of Tauc's fit, or to 0.2 eV above the cut if that is higher, ε₂ is capped by a curve of Tauc's form, (1 − cut/E)², which is scaled to meet the spectrum there, so that ε₂ falls to zero with no step. That shape is a choice. The index's standard error holds the cut and the cap still. A nearly gapless cell's index can be a fifth from the others'. In plain r²SCAN the mean gap of the cells is 0.66 eV at Γ, but 0.39 eV on the spectrum's mesh, so a gap at Γ can overstate a cell's band gap.", "check_against_measurements": {"summary": "Against measurements on chalcogenide films and glasses, this method's mean error, and its root-mean-square error in a change, were: density 3% low and 4% (32 cases, and 1 with no value); Young's modulus 14% low and 20% (32 cases); index 7% high and 11% (18 cases); dielectric constant κ 4% high and 24% (8 cases, and 2 with no value); Tauc gap 22% low and 29% (27 cases). Over amorphous materials of all sorts, they were 1% high and 2% for 50 bond lengths, and 1% high and 13% for 53 coordination numbers. Between like materials the Tauc gap did no better than predicting no change. There were too few cases to judge dielectric constant κ. No formation energy or thermal conductivity was compared. The check didn't have the cap on the spectrum, or our DFT code's relaxation, spectra and levels, so the errors with those are untested.", "properties": {"density": {"bar": "met", "least_change_taken_as_resolved": "10%"}, "Young's modulus": {"bar": "missed, with an error in a change of 20%, against a bar of 13% and 44% for predicting no change", "least_change_taken_as_resolved": "22%"}, "refractive index": {"bar": "missed, with an error in a change of 11%, against a bar of 3.5% and 22% for predicting no change", "least_change_taken_as_resolved": "13%"}, "mean bond length": {"bar": "missed, with an error in a change of 2.7% among films, against a bar of 2% and 22% for predicting no change", "least_change_taken_as_resolved": "4%"}, "mean coordination number": {"bar": "missed, with an error in a change of 13% (15% among films), against a bar of 10% and 69% for predicting no change", "least_change_taken_as_resolved": "17%"}}, "failed": {"Tauc gap, between like materials": "an error in a change of 29%, against a bar of 9% and 24% for predicting no change"}}, "density_g_per_cm3": {"mean": 4.152, "standard_error": 0.027, "cells": 6}, "youngs_modulus_gpa": null, "refractive_index": {"mean": 3.102, "standard_error": 0.019, "cells": 6}, "static_dielectric_constant": {"mean": 14.002, "standard_error": 0.927, "cells": 3}, "tauc_gap_ev": {"mean": 1.057, "standard_error": 0.074, "cells": 6}, "mean_coordination": {"mean": 3.13, "standard_error": 0.011, "cells": 6}, "mean_bond_length_angstrom": {"mean": 2.397, "standard_error": 0.002, "cells": 6}, "formation_energy_ev_per_atom": {"mean": -0.134, "standard_error": 0.004, "cells": 6}, "reuss_lower_bound_on_youngs_modulus_gpa": null, "neighbours": {"Ge": {"Ge": {"number": 2.069, "median_distance_angstrom": 2.496}, "Se": {"number": 1.181, "median_distance_angstrom": 2.44}, "Si": {"number": 0.549, "median_distance_angstrom": 2.416}}, "Se": {"Ge": {"number": 0.934, "median_distance_angstrom": 2.44}, "Si": {"number": 1.202, "median_distance_angstrom": 2.297}}, "Si": {"Ge": {"number": 0.812, "median_distance_angstrom": 2.416}, "Se": {"number": 2.246, "median_distance_angstrom": 2.297}, "Si": {"number": 0.942, "median_distance_angstrom": 2.361}}}, "spectrum": {"note": "Near and below the gap it includes the defect states that so fast a quench leaves. There one cell's transition can dominate, and so coarse a mesh can exaggerate it. Points that those lowest transitions dominate are left out.", "photon_energy_ev": [0.1, 1.1, 1.6, 2.1, 2.6, 3.1, 3.6, 4.1], "epsilon_2": [0.0, 1.965, 3.195, 4.191, 6.041, 7.622, 9.408, 10.459]}, "each_cells_hse06_gap_between_levels_at_gamma_ev": [0.93, 0.479, 1.01, 1.246, 0.862, 1.057], "hse06_shift_of_the_spectrum_ev": 0.369, "each_cells_refractive_index": [3.095, 3.084, 3.174, 3.079, 3.136, 3.041], "notes_on_the_results": {"why_null": "Values of youngs_modulus_gpa and reuss_lower_bound_on_youngs_modulus_gpa that aren't known to be sound are left out.", "remarks": ["Cell 2 gave no response to a field. As VASP had left it, its gap in r²SCAN is under 0.25 eV, which is too narrow for a finite field.", "HSE06's highest filled and lowest empty levels at Γ may be a defect's.", "HSE06's shift is how much further apart it puts the six levels on each side of the gap, on average, than r²SCAN does.", "Tauc's line is fitted to the cells' mean r²SCAN spectrum of independent electrons, raised by HSE06's shift, where α is 100,000 to 400,000 cm⁻¹.", "The cells that have a spectrum have a mean density of 4.152 g/cm³.", "The index depends on the place and the shape of its cut. With a linear ramp from 0.2 eV below the cut to 0.2 eV above it, in place of the cap, it would be 3.225."]}, "run_times": ["melt and quench on a learned NEP in LAMMPS, and an anneal on PET-MAD-S 1.6, 6 runs (100 atoms): 1,174 to 1,464 s each on 4 vCPUs (AMD EPYC).", "r²SCAN+rVV10 relaxation in our DFT code, 6 runs (100 atoms): 39 to 84 s each on 8 vCPUs (AMD EPYC).", "r²SCAN optical spectrum and HSE06 levels in our DFT code, 6 runs (100 atoms): 83 to 137 s each on 16 vCPUs (AMD EPYC)."]}